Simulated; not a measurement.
{"formula": "MnCu6Au5", "space_group": "Immm", "property": "electric field gradients and quadrupole couplings", "method": {"name": "r²SCAN", "program": "dft", "known_error": "These runs use the DFT code's usual PAW data, as the ground state did."}, "notes": ["The gradients are for atoms at rest. Vzz is the tensor's principal value of largest size. A coupling is the size of eQVzz/h, for the isotope's tabulated quadrupole moment Q (Stone, IAEA, INDC(NDS)-0833, 2021). A site's number counts its element's sites in the structure's order.", "Spin–orbit coupling is left out, which can move the gradients at and beside Au. In our tests it moved some heavy elements' by next to nothing, and Bi's in Bi₂Se₃ by over half.", "At Mn, Cu1 and Cu2, a coarser mesh of k-points may change the gradient by up to a quarter, or by 0.04 × 10²¹ V/m² where it is small.", "The gradients are those of the magnetic state, whose order, uneven filling of the orbitals or slight distortion can give a site a gradient or an asymmetry that the structure's symmetry forbids. Where it makes a site's atoms differ, the largest is given. An NQR line leaves out the hyperfine field of that order, which would split it.", "The remaining notes are on the crystal's structure and ground state.", "r²SCAN can give a metal moments that are too large, or that the real one lacks, and can choose the wrong order."], "caution": "Some of these results are doubtful; see the notes after them.", "structure": {"cell": {"a": 3.94, "b": 7.298, "c": 11.975}, "sites": [["Mn", "2a", 0, 0, 0], ["Cu", "4h", 0, 0.2464, 0.5], ["Cu", "8l", 0, 0.251, 0.1664], ["Au", "2d", 0.5, 0, 0.5], ["Au", "4i", 0, 0, 0.33], ["Au", "4j", 0.5, 0, 0.1578]], "relaxed_in": "r²SCAN", "starting_structure": "a calculated one from the Alexandria database"}, "values": {"sites": {"Mn": {"Vzz_1e21_V_per_m2": 2.78, "asymmetry": 0.25, "isotope": "55Mn", "quadrupole_coupling_size_MHz": 22.2, "highest_NQR_line_MHz": 6.57}, "Cu1": {"Vzz_1e21_V_per_m2": 1.6, "asymmetry": 0.13, "isotope": "63Cu", "quadrupole_coupling_size_MHz": 8.49, "highest_NQR_line_MHz": 4.25}, "Cu2": {"Vzz_1e21_V_per_m2": 1.6, "asymmetry": 0.59, "isotope": "63Cu", "quadrupole_coupling_size_MHz": 8.51, "highest_NQR_line_MHz": 4.5}, "Au1": {"Vzz_1e21_V_per_m2": -3.98, "asymmetry": 0.88, "Vzz_axis": "along c", "isotope": "197Au", "quadrupole_coupling_size_MHz": 52.6, "highest_NQR_line_MHz": 29.5}, "Au2": {"Vzz_1e21_V_per_m2": 5.68, "asymmetry": 0.57, "Vzz_axis": "along b", "isotope": "197Au", "quadrupole_coupling_size_MHz": 75.1, "highest_NQR_line_MHz": 39.5}, "Au3": {"Vzz_1e21_V_per_m2": 3.29, "asymmetry": 0.25, "Vzz_axis": "along b", "isotope": "197Au", "quadrupole_coupling_size_MHz": 43.5, "highest_NQR_line_MHz": 22.0}}}, "ground_state": {"method": "r²SCAN", "program": "dft", "energy_above_hull_meV_per_atom": 33, "magnetic_order": "ferromagnetic", "kind_of_order_is_decided_in_this_method": false}, "notes_on_the_results": {"notes": ["At Au3, a coarser mesh of k-points changes the gradient by 9%.", "By Löwdin's projections in the DFT code, Au1's d orbitals hold 9.75 electrons, and dxy + dx²−y² − (dxz + dyz)/2 − dz² is 0.00, with z along the axis of Vzz; Au2's d orbitals hold 9.76 electrons, and dxy + dx²−y² − (dxz + dyz)/2 − dz² is −0.01, with z along the axis of Vzz; Au3's d orbitals hold 9.73 electrons, and dxy + dx²−y² − (dxz + dyz)/2 − dz² is −0.02, with z along the axis of Vzz. These counts move charge from anions to cations, so they compare only between sites with like neighbours, and to about 0.03 electron. A positive imbalance makes Vzz more positive, but uneven p orbitals, which aren't counted, often outweigh it.", "The gradient at Au1, Au2 and Au3 is less sure than the known error says. Those of linear gold(I) were 11 to 38% too small, and those of square-planar gold(III) up to 1.9 mm/s off, most of all where the measured one is near zero.", "Where the asymmetry is near 1, Vzz's sign and axis say little.", "The remaining notes are on the crystal's structure and ground state.", "The magnetic order is undecided, since the lowest states are too close to rank with confidence."]}, "run_times": {"this_property": ["r²SCAN single point with electric field gradients (12 atoms, 1,080 k-points, spin-polarised): 60 s on 16 vCPUs (Intel Xeon).", "r²SCAN single point with electric field gradients on a coarser k-mesh as a check (12 atoms, 540 k-points, spin-polarised): 1.8 min on 16 vCPUs (Intel Xeon).", "r²SCAN single point (12 atoms, 540 k-points, spin-polarised): 56 s on 16 vCPUs (AMD EPYC).", "Together these used 60 vCPU-minutes."]}}